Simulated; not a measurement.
{"formula": "Sr2Pd3CuGe4", "space_group": "P-4m2", "property": "Bader charges", "method": {"name": "r²SCAN, with Bader's analysis of the density", "program": "our DFT code", "known_error": "In our tests on over 100 crystals, our DFT code's and VASP's mean charges of an element differed by 0.01 e in the median, and by about 0.3 e at most, in perchlorates, where our DFT code's match a calculation with all the electrons."}, "notes": ["Sites are numbered by element in the order of the structure's list, and are given only where an element's atoms differ by 0.05 e or more.", "A Bader charge is not an oxidation state: in a salt it's usually smaller, and in an alloy it also counts how the atoms share the space.", "Our own script averages the atoms' charges, and gives any maximum of the density on a bond between two like atoms of a non-metal or metalloid to those atoms.", "Electrons between the atoms, as in an electride, count as an atom's unless the density has a maximum there."], "values": {"mean_charges_e": {"Sr": 1.41, "Pd": -0.75, "Cu": -0.14, "Ge": -0.11}, "charges_of_unlike_sites_e": {"Pd1": -0.65, "Pd2": -0.8, "Ge1": 0.02, "Ge2": 0.02, "Ge3": -0.24}, "mean_basin_volumes_Å3": {"Sr": 18.1, "Pd": 21.6, "Cu": 16.0, "Ge": 19.5}}, "structure": {"cell": {"a": 4.374, "c": 10.206}, "sites": [["Sr", "2g", 0, 0.5, 0.2493], ["Pd", "1a", 0, 0, 0], ["Pd", "2g", 0, 0.5, 0.628], ["Cu", "1b", 0.5, 0.5, 0], ["Ge", "1c", 0.5, 0.5, 0.5], ["Ge", "1d", 0, 0, 0.5], ["Ge", "2g", 0, 0.5, 0.8789]], "relaxed_in": "r²SCAN", "starting_structure": "a calculated one from the Alexandria database"}, "ground_state": {"method": "r²SCAN", "program": "our DFT code", "energy_above_hull_meV_per_atom": 37, "magnetic_order": "none"}, "run_times": {"this_property": ["Our DFT code, r²SCAN single point with Bader charges (10 atoms, 432 k-points): 25 s on 4 vCPUs (AMD EPYC)."]}}